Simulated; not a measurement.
{"formula": "Y2AuGa", "space_group": "P4/mmm", "property": "electric field gradients and quadrupole couplings", "method": {"name": "r²SCAN", "program": "dft", "known_error": "These runs use's own PAW data, which differ from the ground state's."}, "notes": ["The gradients are for atoms at rest. Vzz is the tensor's principal value of largest size. A coupling is the size of eQVzz/h, for the isotope's tabulated quadrupole moment Q (Stone, IAEA, INDC(NDS)-0833, 2021).", "Spin–orbit coupling is left out, which can move the gradients at and beside Au. In our tests it moved some heavy elements' by next to nothing, and Bi's in Bi₂Se₃ by over half."], "caution": "Some of these results are doubtful; see the notes after them.", "structure": {"cell": {"a": 3.545, "c": 7.324}, "sites": [["Y", "2g", 0, 0, 0.2485], ["Au", "1c", 0.5, 0.5, 0], ["Ga", "1d", 0.5, 0.5, 0.5]], "relaxed_in": "r²SCAN", "starting_structure": "a calculated one from the Alexandria database"}, "values": {"sites": {"Y": {"Vzz_1e21_V_per_m2": -0.42, "asymmetry": 0.0}, "Au": {"Vzz_1e21_V_per_m2": 1.96, "asymmetry": 0.0, "Vzz_axis": "along c", "isotope": "197Au", "quadrupole_coupling_size_MHz": 25.9, "highest_NQR_line_MHz": 12.9}, "Ga": {"Vzz_1e21_V_per_m2": -4.06, "asymmetry": 0.0, "isotope": "69Ga", "quadrupole_coupling_size_MHz": 16.8, "highest_NQR_line_MHz": 8.4}}}, "ground_state": {"method": "r²SCAN", "program": "dft", "energy_above_hull_meV_per_atom": 76, "magnetic_order": "none"}, "notes_on_the_results": {"notes": ["By Löwdin's projections in the DFT code, Au's d orbitals hold 9.59 electrons, and dxy + dx²−y² − (dxz + dyz)/2 − dz² is −0.01, with z along the axis of Vzz. These counts move charge from anions to cations, so they compare only between sites with like neighbours, and to about 0.03 electron. A positive imbalance makes Vzz more positive, but uneven p orbitals, which aren't counted, often outweigh it.", "The gradient at Au is less sure than the known error says. Those of linear gold(I) were 11 to 38% too small, and those of square-planar gold(III) up to 1.9 mm/s off, most of all where the measured one is near zero.", "At Y and Ga, a coarser mesh of k-points may change the gradient by up to a quarter, or by 0.04 × 10²¹ V/m² where it is small."]}, "run_times": {"this_property": ["r²SCAN single point with electric field gradients (4 atoms, 10,648 k-points): 1.8 min on 4 vCPUs (Intel Xeon).", "r²SCAN single point with electric field gradients on a coarser k-mesh as a check (4 atoms, 4,096 k-points): 46 s on 4 vCPUs (Intel Xeon).", "r²SCAN single point (4 atoms, 2,366 k-points): 20 s on 4 vCPUs (Intel Xeon).", "Together these used 12 vCPU-minutes."]}}